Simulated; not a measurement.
{"formula": "LiTcO4·3H2O", "space_group": "P6_3mc", "property": "Seebeck coefficient against doping and temperature", "of": {"carriers": "holes"}, "method": {"name": "Boltzmann equation at a constant relaxation time, on r²SCAN's bands with spin–orbit coupling and without rVV10", "program": "The DFT code and BoltzTraP2 26.3.1", "known_error": "In our only tests with gaps over 1 eV in r²SCAN, on three oxides and TiCoSb, whose gaps reach 2.2 eV, it fell short of all 14 measured coefficients, typically by a third."}, "notes": ["BoltzTraP2 interpolated the bands from 20 k-points that symmetry leaves distinct, and misses further points near the edges by about 3 meV.", "Each mass is that of one parabolic band with as many holes and the same conductivity or Seebeck coefficient.", "The values without an axis are for grains of all orientations side by side.", "While one sign of carrier conducts, the coefficient depends on how the relaxation time changes with energy, and not on its length. The second set of values has scattering in proportion to the density of states, which in doped crystals missed measurements by more, nearly always falling short, and sometimes had the wrong sign.", "Doping only moves the Fermi level in the static crystal's bands, which is crude at 10²¹ per cm³. Phonon drag and polarons are left out, and whether the crystal can be so doped or so heated isn't calculated.", "The remaining notes are on the crystal's structure and ground state.", "The gap in r²SCAN+rVV10 is typically 20 to 30% too narrow, by our tests."], "caution": "Some of these results are doubtful; see the notes after them.", "values": {"net_doping_per_cm3": [1e+18, 1e+19, 1e+20, 1e+21], "seebeck_coefficient_microvolt_per_K": {"300 K": [766, 568, 371, 189], "600 K": [856, 658, 460, 264], "900 K": [887, 689, 491, 292]}, "seebeck_coefficient_with_scattering_by_density_of_states_microvolt_per_K": {"300 K": [704, 506, 311, 134], "600 K": [814, 616, 418, 227], "900 K": [860, 662, 464, 268]}, "seebeck_coefficient_by_axis_microvolt_per_K": {"a": {"300 K": [770, 572, 378, 209], "600 K": [860, 662, 464, 268], "900 K": [898, 700, 501, 304]}, "c": {"300 K": [766, 567, 370, 184], "600 K": [855, 656, 458, 263], "900 K": [884, 686, 488, 289]}}, "conductivity_over_relaxation_time_1e18_per_ohm_m_s": {"300 K": [0.0035, 0.035, 0.35, 3.1], "600 K": [0.0026, 0.026, 0.26, 2.5], "900 K": [0.0021, 0.021, 0.21, 2.1]}, "conductivity_over_relaxation_time_by_axis_1e18_per_ohm_m_s": {"a": {"300 K": [0.001, 0.01, 0.1, 0.9], "600 K": [0.00081, 0.0081, 0.081, 0.78], "900 K": [0.00069, 0.0069, 0.069, 0.67]}, "c": {"300 K": [0.0085, 0.085, 0.83, 7.4], "600 K": [0.0062, 0.062, 0.62, 5.9], "900 K": [0.0051, 0.051, 0.5, 4.9]}}, "fermi_level_below_the_valence_band_top_eV": {"300 K": [-0.17, -0.11, -0.05, 0.02], "600 K": [-0.4, -0.28, -0.16, -0.04], "900 K": [-0.65, -0.47, -0.29, -0.11]}, "conductivity_mass_in_electron_masses": {"300 K": [8.0, 8.0, 8.1, 9.2], "600 K": [11, 11, 11, 11], "900 K": [13, 13, 13, 14]}, "seebeck_mass_in_electron_masses": {"300 K": [8.3, 8.3, 8.3, 8.7], "600 K": [8.3, 8.3, 8.3, 8.2], "900 K": [7.0, 7.0, 7.0, 6.9]}, "highest_power_factor_over_relaxation_time_1e10_W_per_m_K2_s": {"300 K": 11, "600 K": 17, "900 K": 18}, "doping_at_that_power_factor_per_cm3": {"300 K": 1e+21, "600 K": 1e+21, "900 K": 1e+21}, "seebeck_coefficient_at_that_power_factor_microvolt_per_K": {"300 K": 189, "600 K": 264, "900 K": 292}, "gap_of_these_bands_eV": 3.93}, "structure": {"cell": {"a": 7.782, "c": 5.3}, "sites": [["Li", "2a", 0, 0, 0], ["Tc", "2b", "1/3", "2/3", 0.2021], ["O", "2b", "1/3", "2/3", 0.8808], ["O", "6c", 0.1216, 0.8784, 0.7498], ["O", "6c", 0.454, 0.546, 0.3062], ["H", "12d", 0.0667, 0.3314, 0.7543]], "relaxed_in": "r²SCAN+rVV10", "starting_structure": "a calculated one from the Materials Project"}, "ground_state": {"method": "r²SCAN+rVV10", "program": "dft", "energy_above_hull_meV_per_atom": 0, "magnetic_order": "none"}, "notes_on_the_results": {"notes": ["The holes are so heavy that they may hop rather than move in bands, which the calculation assumes.", "The bands have a gap of 3.93 eV, against a gap of 3.93 eV without spin–orbit coupling.", "Within 0.3 eV of their top, the valence bands have maxima at K (2 valleys), at M (one valley, 0.06 eV lower), at Γ (one valley, 0.08 eV lower), at K (2 valleys, 0.20 eV lower) and further off at other points. Valleys with a barrier of under 15 meV between them count as one.", "The highest power factor is sought among the dopings of 10¹⁷ to 10²¹ per cm³ that give the coefficient the carriers' own sign, and leave the Fermi level within 0.5 eV of the gap. At 300, 600 and 900 K it is still rising at one of those limits."]}, "run_times": {"this_property": ["r²SCAN single point, 2 runs (30 atoms): 9 s (45 k-points) and 19 s (175 k-points) on 4 vCPUs (AMD EPYC).", "r²SCAN single point with band energies, 2 runs (30 atoms, 45 k-points): 9 s (bands at 44 k-points) and 9 s (bands at 23 k-points) on 16 vCPUs (AMD EPYC).", "r²SCAN+SOC single point with band energies, 2 runs (30 atoms, 45 k-points): 17 s (bands at 20 k-points) and 30 s (bands at 40 k-points) on 16 vCPUs (AMD EPYC).", "BoltzTraP2, band interpolation and Boltzmann transport (30 atoms, 40 bands, 20 irreducible k-points): 8 s on 4 vCPUs (Intel Xeon).", "BoltzTraP2, band interpolation and search for valleys (30 atoms, 40 bands, 20 irreducible k-points): 2 s on 4 vCPUs (Intel Xeon).", "Together these used 20 vCPU-minutes."]}}